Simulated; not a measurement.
{"formula": "Zn3BeSe4", "space_group": "I-42m", "property": "point defect", "of": {"defect": "F on Se's site"}, "method": {"name": "r²SCAN supercell at one k-point, searched from several starting structures in PBEsol, corrected for its size, and set against HSE06's band edges", "program": "VASP 6.6.1, with our DFT code for the band edges and the permittivity, and pydefect 0.10.1 for the correction"}, "notes": ["Charges from +1 to −3 were calculated, in a supercell of 48 atoms whose images lie 10.4 Å apart. There, at one mean-value k-point, away from Γ, VASP relaxed 19 defect structures with PBEsol, and then, with r²SCAN, the best at each charge that the defect held. A relaxation stops, often at its first step in the second functional, once it is predicted to gain under 4 meV more in the first or 8 meV in the second, and that gain is counted. One that runs out of steps may have up to 50 meV left. The size correction (after Kumagai and Oba) uses a static permittivity of 9.0 to 9.1 by axis.", "F₂ is taken as no richer than at 1000 K and 1 bar, and all else is at 0 K.", "The remaining notes are on the crystal's structure and ground state.", "The gap in r²SCAN is typically 20 to 30% too narrow, by our tests."], "caution": "Some of these results are doubtful; see the notes after them.", "values": {"host_band_gap_eV": 2.98, "stable_charges": [1, -1], "transition_levels": [{"charges": "+1/-1", "above_valence_band_eV": 1.92, "below_conduction_band_eV": 1.06}], "formation_energy_with_fermi_level_at_valence_band_top_eV": {"+1": 0.56, "-1": 4.4, "-2": 7.73, "-3": 11.34}, "formation_energy_with_fermi_level_in_mid_gap_eV": 2.05, "growth_for_these_energies": {"favours_the_defect": "most", "chemical_potentials_from_elements_at_0_K_eV": {"F": -5.17, "Se": -1.7}, "in_equilibrium_with": ["the phases into which the crystal would decompose, in its place", "elemental Zn", "solid BeSe from the Materials Project", "solid ZnSe from the Materials Project", "solid BeF₂ from the Materials Project"]}}, "structure": {"cell": {"a": 5.542, "c": 11.049}, "sites": [["Zn", "2a", 0, 0, 0], ["Zn", "4d", 0, 0.5, 0.25], ["Be", "2b", 0, 0, 0.5], ["Se", "8i", 0.2342, 0.2342, 0.3815]], "relaxed_in": "r²SCAN", "starting_structure": "a calculated one from the Alexandria database"}, "ground_state": {"method": "r²SCAN", "program": "our DFT code", "energy_above_hull_meV_per_atom": 10, "magnetic_order": "none"}, "notes_on_the_results": {"notes": ["Aligned by the mean electrostatic potential, HSE06's valence-band top lies 0.33 eV below r²SCAN's, and its conduction-band bottom 0.17 eV above r²SCAN's, whose gap is 2.47 eV with the supercell's settings. Unless it is said below, a deep level stays put while those edges move, so its depth changes by that edge's shift.", "The level (+1/−1) takes more than one electron at once (negative U), and there the charge 0 lies 0.24 eV higher with its electron self-trapped (and its self-interaction taken out).", "At a charge of +1, it has 1 Be at 1.49 Å, where Se had 1 Be at 2.25 Å and 3 Zn at 2.45 Å (of which 3 Zn are now 2.82 to 3.30 Å away), and lies 0.6 Å off the site. At a charge of −1, it has 1 Be at 1.50 Å and 1 Zn at 2.21 Å, where Se had 1 Be at 2.25 Å and 3 Zn at 2.45 Å (of which 2 Zn are now 2.73 to 2.90 Å away), and lies 1.1 Å off the site, and 2 Zn atoms have moved 0.7 Å towards the defect's site.", "These energies put the crystal 10 meV per atom above its competing phases of other formulas, which is within the functional's error, so it is taken as level with them, which narrows the chemical potentials' range or fixes them.", "The following capture's numbers are only for information, and aren't settled, since one of its two states is never stable. At a charge of 0 the defect can capture a hole from the valence-band top, which frees 2.16 eV. The atoms then move, by 8.1 amu^½ Å in mass-weighted distance, and give 1.11 eV to phonons, so the emission peaks at 1.05 eV. Of that relaxation, 0.13 eV is the correction for the cell's size, mostly for the ions' polarisation beyond it. The motion and its forces are only those within the cell. By the forces that set off that motion, the phonons' mean energy is 21 meV, and so the Huang–Rhys factor is 52. That makes the band 0.36 eV wide at half its height in the cold, and 0.58 eV at 300 K. The two states' parabolas cross 0.25 eV up, which is the classical barrier to capture without light. Any error in HSE06's gap passes into these energies. This capture is at the level (+1/0), 2.16 eV above the valence-band top and 0.82 eV below the conduction-band bottom. That isn't among the levels above, since the state at a charge of 0 misses being stable by 0.24 eV where it comes nearest. In that state the electron traps itself. 31% of its orbital is on one Zn, with 9% on another Zn and 16% in all on two Se nearby. The first Zn's 3 bonds to Se, of 2.38 Å, lengthen by between 0.11 and 0.19 Å. The Zn moves 0.69 Å relative to those neighbours.", "With the Fermi level at the valence-band top, the formation energy is 2.72 eV at a charge of 0. By these runs that charge is never stable.", "The size correction reaches 2.2 eV, so the energy at a charge of −3 is less sure. Only the nearest neighbours are listed, so longer bonds may be left out. HSE06 often makes so wide a gap too narrow, by a few tenths of an eV or, in the widest, by over 2 eV, so levels may lie further from one edge or both than is given, and one just inside the true gap may be missed. The edges' error also passes into the formation energies of charged states, and of those with a shallow or localised carrier."], "on_the_method": {"known_error": "Twenty donors' levels were 0.15 eV from measured ones on average, but the seven deeper than 0.1 eV were 0.4 off and the worst 1.4; formation energies were 0.5 eV off for Schottky and Frenkel pairs, nearly all in halides, and a like calculation of neutral oxygen vacancies was 0.8 eV off."}}, "run_times": {"this_property": ["Our DFT code, r²SCAN single point (8 atoms, 75 k-points): 7 s on 4 vCPUs (AMD EPYC).", "Our DFT code, HSE06 single point (8 atoms, 75 k-points): 23 s on 16 vCPUs (AMD EPYC).", "Our DFT code, r²SCAN single point with band energies (8 atoms, 147 k-points, bands at 4 k-points): 8 s on 4 vCPUs (AMD EPYC).", "Our DFT code, r²SCAN DFPT Γ-point phonons, permittivity and Born charges with their ground state (8 atoms, 5×5×5 k-mesh, further k-points of its own for the field's response): 26 s on 16 vCPUs (AMD EPYC).", "pydefect, finite-size charge corrections, 27 runs: 2 to 4 s each on 4 vCPUs (AMD EPYC), summing to 57 s.", "Its runs, timed or not, include those on the perfect crystal, and any on an element, but not those behind its hull of competing phases."]}}